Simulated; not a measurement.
{"formula": "Ni2Pt8Au", "space_group": "C2/m", "property": "orbital make-up of the electronic states", "method": {"name": "r²SCAN, with Löwdin's projections of the states", "program": "our DFT code", "known_error": "In our tests on 61 crystals, our DFT code and VASP agreed within 0.05 eV on a centre and 1 point on a share nine times in ten, but another choice of orbitals often changes a share by 10 to 60% of itself, and typically moves a centre by 0.1 eV, or by 0.3 for an early metal's d and 0.7 for a metal's p."}, "notes": ["Our DFT code projects the states on free atoms' orbitals, made orthogonal by Löwdin's method, and our own script averages over energy, so counts and shares are approximate.", "A shell's centre is the mean energy of the middle 80% of its filled states, over all its element's atoms, and its marks are the means around their 10% and 90% points. Its count includes its share of the bonds, so a formally empty shell has one too.", "Energies are from the Fermi level, and states are counted down to −12 eV. A shell may have gaps between its marks, so its centre is a mean and needn't be a level. Weight in a distant band can pull a mark far out, and the centre too.", "Densities of states are of both spins, and are converged to about 5%, except beside narrow peaks and in dips. Those at the Fermi level are averaged over about 0.1 eV, so beside a steep edge they take in its tail.", "The rest of the states lies in shells that aren't named, such as most elements' outer s, or in no orbital, as between the atoms. Most metals' empty p shells aren't projected on, so their neighbours' counts and shares take in part of that weight.", "These states are calculated without spin–orbit coupling, which would split Au 5d and Pt 5d.", "The remaining notes are on the crystal's structure and ground state.", "r²SCAN can give a metal moments that are too large, or that the real one lacks, and can choose the wrong order."], "values": {"filled_shells": {"Ni 3d": {"electrons_per_atom": 8.6, "centre_eV": -2.33, "lower_mark_eV": -4.5, "upper_mark_eV": -0.7}, "Pt 5d": {"electrons_per_atom": 9.0, "centre_eV": -3.34, "lower_mark_eV": -6.0, "upper_mark_eV": -0.7}, "Au 5d": {"electrons_per_atom": 9.6, "centre_eV": -4.53, "lower_mark_eV": -6.5, "upper_mark_eV": -1.6}}, "states_at_the_fermi_level_per_eV_per_atom": 0.83, "mean_states_per_eV_per_atom_in_ranges_from_the_fermi_level": {"−1.5 to 0 eV": 1.37, "−0.3 to 0 eV": 0.95, "0 to 0.3 eV": 0.77, "0 to 1.5 eV": 0.55}, "shares_at_the_fermi_level_percent": {"Pt 5d": 73, "Ni 3d": 16, "Au 5d": 3, "the rest": 8}, "states_at_the_fermi_level_per_eV_per_atom_of_its_element": {"Ni 3d": 0.75, "Pt 5d": 0.83, "Au 5d": 0.24}}, "structure": {"cell": {"a": 14.109, "b": 3.87, "c": 6.212, "beta": 106.05}, "sites": [["Ni", "4i", 0.2724, 0, 0.3602], ["Pt", "4i", 0.0991, 0, 0.4641], ["Pt", "4i", 0.1839, 0, 0.919], ["Pt", "4i", 0.3537, 0, 0.7924], ["Pt", "4i", 0.451, 0, 0.2769], ["Au", "2a", 0, 0, 0]], "relaxed_in": "r²SCAN", "starting_structure": "a calculated one from the Alexandria database"}, "ground_state": {"method": "r²SCAN", "program": "our DFT code", "energy_above_hull_meV_per_atom": 36, "magnetic_order": "ferromagnetic"}, "notes_on_the_results": {"notes": ["Within 1.5 eV of the Fermi level the density of states, per eV and atom and averaged over about 0.1 eV, is highest (1.60) at −1.20 eV. Within 1.5 eV of the Fermi level it is lowest (0.28) at +1.25 eV."]}, "run_times": {"this_property": ["Our DFT code, r²SCAN single point with density of states (11 atoms, 600 k-points, 3,564-point k-mesh for the density of states, spin-polarised): 3.9 min on 16 vCPUs (AMD EPYC)."]}}